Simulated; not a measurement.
{"formula": "Rb2H7P3O9", "space_group": "P-1", "property": "effective masses", "method": {"name": "r²SCAN without spin–orbit coupling or phonons, as the bare bands' conductivity masses, averaged over each edge's carriers at 300 K", "program": "The DFT code and BoltzTraP2 26.3.1", "known_error": "We have no test on bands as narrow as its holes', whose masses depend strongly on the functional, and whose real carriers often hop as small polarons, while in our tests the electrons' masses of 12 semiconductors were 8% off HSE06's."}, "notes": ["A carrier's mass is the harmonic mean over directions.", "The distance to the next band is the least at one k-point, among the states within 0.1 eV of the edge.", "A density-of-states mass gives the effective density of states at 300 K, and can lie under the conductivity mass where a band isn't parabolic.", "Values are capped at 50 mₑ. A heavier mass is only rough, and the interpolation's noise can make it far too light.", "Coordinates of k are in the reciprocal axes of the conventional cell.", "The remaining notes are on the crystal's structure and ground state.", "The gap in r²SCAN is typically 20 to 30% too narrow, by our tests."], "structure": {"cell": {"a": 7.783, "b": 8.731, "c": 9.32, "alpha": 79.57, "beta": 67.25, "gamma": 88.53}, "sites": [["Rb", "2i", 0.0921, 0.0772, 0.1504], ["Rb", "2i", 0.1951, 0.5935, 0.0966], ["H", "2i", 0.148, 0.5952, 0.5001], ["H", "2i", 0.2466, 0.9119, 0.4248], ["H", "2i", 0.1978, 0.2552, 0.6353], ["H", "2i", 0.347, 0.2856, 0.2635], ["H", "2i", 0.4264, 0.5065, 0.664], ["H", "2i", 0.4296, 0.9068, 0.622], ["H", "2i", 0.4568, 0.8265, 0.2208], ["P", "2i", 0.0306, 0.7217, 0.512], ["P", "2i", 0.3525, 0.359, 0.7527], ["P", "2i", 0.4448, 0.8955, 0.7684], ["O", "2i", 0.0044, 0.2414, 0.6389], ["O", "2i", 0.1347, 0.3172, 0.3333], ["O", "2i", 0.1472, 0.8595, 0.5268], ["O", "2i", 0.1799, 0.3721, 0.893], ["O", "2i", 0.2577, 0.9048, 0.8961], ["O", "2i", 0.3289, 0.2612, 0.6363], ["O", "2i", 0.4027, 0.9849, 0.2536], ["O", "2i", 0.4831, 0.2738, 0.1993], ["O", "2i", 0.4823, 0.7126, 0.206]], "relaxed_in": "r²SCAN", "starting_structure": "a measured one from the Crystallography Open Database"}, "values": {"electron_mass_mₑ": 2.2, "electron_masses_by_direction_mₑ": {"at 15° from b": 1.5, "at 18° from c": 2.3, "at 20° from the normal to the bc plane": 4.3}, "electron_density_of_states_mass_mₑ": 2.2, "effective_density_of_conduction_states_at_300_K_per_cm3": 8.1e+19, "conduction_bottom_at": "Γ", "distance_to_the_next_conduction_band_eV": 0.18, "hole_mass_mₑ": 23, "hole_masses_by_direction_mₑ": {"at 3° from a": 9.4, "at 17° from the normal to the ab plane": "over 50", "at 17° from b": "over 50"}, "hole_density_of_states_mass_mₑ": 15, "effective_density_of_valence_states_at_300_K_per_cm3": 1.5e+21, "valence_top_at": "zone-boundary point k = (0, 0.5, 0)", "distance_to_the_next_valence_band_eV": 0.0}, "ground_state": {"method": "r²SCAN", "program": "dft", "energy_above_hull_meV_per_atom": 19, "magnetic_order": "none"}, "notes_on_the_results": {"notes": ["Holes, whose edge lies at the zone-boundary point k = (0, 0.5, 0): 9.43 mₑ at 3° from a, 55 at 17° from the normal to the ab plane and 140 at 17° from b, with a harmonic mean of 22.9. Their density-of-states mass, with all bands and valleys, is 15.3 mₑ. At the edge's own wavevector, the next band lies 0.04 eV lower. Among the states within 0.1 eV of the edge, that vertical distance falls to zero."]}, "run_times": {"this_property": ["r²SCAN single point with band energies, 6 runs (42 atoms, 18 k-points): from 8 s (bands at 1 k-point) to 53 s (bands at 320 k-points) on 16 vCPUs (AMD EPYC), summing to 3.2 min.", "BoltzTraP2, band interpolation and Boltzmann transport (42 atoms, 13 bands, 338 irreducible k-points): 5 s on 4 vCPUs (Intel Xeon).", "Together these used 52 vCPU-minutes."]}}